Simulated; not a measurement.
{"formula": "Nb3Ag2", "space_group": "I4/mmm", "property": "relaxed structure and formation energy", "method": {"name": "r²SCAN", "program": "dft", "known_error": "On alloys and other crystals with few anions or none in our tests, it missed measured formation enthalpies by 0.05 eV per atom and volumes by 1.5% on average. Its competing phases and elements may have used any of our builds. Put on one zero, their energies agreed within 0.13 meV per atom in nine of ten, but about one magnetic run in fifty ended in another state."}, "notes": ["A learned potential took the relaxation's first steps, and DFT finished it. No distortion of lower symmetry was looked for, except any that an order of spins or orbitals brings, so the crystal may be unstable against one.", "The hull is built from a list of measured and predicted phases of these elements, in the same method. Most of those were relaxed by a learned potential and then loosely by DFT, which in a few left the potential's cell as it was.", "In our tests the cohesive energies of 22 transition metals missed by 0.4 eV per atom on average, and a compound carries its elements' errors in proportion.", "The states at the Fermi level are averaged over about 0.1 eV.", "A label such as Nb1 counts that element's sites, in the structure's order.", "The formation energy is relative to bcc Nb and fcc Ag.", "Our list of phases has no other structure of this formula, so none was compared."], "values": {"formation_energy_eV_per_atom": 0.112, "energy_above_hull_meV_per_atom": 112, "cohesive_energy_eV_per_atom": 4.9, "band_gap_eV": 0.0, "states_at_fermi_level_per_eV_per_atom": 0.67, "unenhanced_sommerfeld_coefficient_mJ_per_K2_per_mol_of_atoms": 1.57, "density_g_per_cm3": 9.29, "volume_Å3_per_atom": 17.68, "magnetic_order": "none", "dimensions_of_bonding": 3, "is_polar": false, "nearest_neighbours_Å": {"Ag–Ag": 2.8, "Nb–Nb": 2.81}, "neighbours": {"Nb1": "12 Nb (8 at 2.81 and 4 at 3.37 Å) and 2 Ag at 3.15 Å", "Nb2": "9 Nb (4 at 2.81, 1 at 2.98 and 4 at 3.37 Å) and 5 Ag (4 at 2.90 and 1 at 3.13 Å)", "Ag": "4 Ag at 2.80 Å and 6 Nb (4 at 2.90, 1 at 3.13 and 1 at 3.15 Å)"}, "lowest_mixture_of_other_formulas": [{"formula": "Nb", "share_of_atoms": 0.6}, {"formula": "Ag", "share_of_atoms": 0.4}], "energy_above_that_mixture_meV_per_atom": 112}, "structure": {"cell": {"a": 3.374, "c": 15.528}, "sites": [["Nb", "2a", 0, 0, 0], ["Nb", "4e", 0, 0, 0.4039], ["Ag", "4e", 0, 0, 0.2027]], "relaxed_in": "r²SCAN", "before_relaxation": {"source": "a calculated one from the Open Quantum Materials Database", "space_group": "I4/mmm", "cell": {"a": 3.394, "c": 15.538}, "sites": [["Nb", "2a", 0, 0, 0], ["Nb", "4e", 0, 0, 0.404], ["Ag", "4e", 0, 0, 0.2025]]}}, "notes_on_the_results": {"notes": ["The relaxed crystal is itself among the listed phases, one built by analogy with a form of Nb₃Au₂.", "No lower state came from starting with parallel or opposed spins."]}, "run_times": {"relaxation_and_ground_state": ["The learned potential PET-MAD, first guess at the structure, which DFT may not use (5 atoms): 17 s on 4 vCPUs (AMD EPYC).", "r²SCAN single point, 11 runs: from 4 s (5 atoms, 576 k-points, light settings) to 33 s (10 atoms, 256 k-points, spin-polarised, light settings) on 4 vCPUs, summing to 2.2 min.", "r²SCAN single point (10 atoms, 288 k-points, spin-polarised, light settings): 14 s on 16 vCPUs (Intel Xeon 6975P-C).", "r²SCAN relaxation (5 atoms, 512 k-points, 6 steps): 14 s on 4 vCPUs (Intel Xeon 6975P-C).", "r²SCAN single point with band energies (5 atoms, 512 k-points, bands at 223 k-points): 17 s on 4 vCPUs (Intel Xeon Platinum 8259CL).", "Together these used 16 vCPU-minutes."]}}